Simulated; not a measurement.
{"formula": "RbTl3I4", "space_group": "Cmmm", "property": "spin–orbit splittings at the band edges", "method": {"name": "r²SCAN with spin–orbit coupling", "program": "dft", "known_error": "In our tests on 11 semiconductors with no atom heavier than tellurium, r²SCAN's split-off energies were typically 5% under the measured ones (in Carrier and Wei, arXiv:cond-mat/0403409), while its gaps are usually too narrow, and its spin splittings have had only one test against measurement (Sakano et al., arXiv:1205.3005)."}, "notes": ["The bands, and so the gap, were made self-consistent with spin–orbit coupling, with no atom moved.", "The crystal has an inversion, which with time reversal keeps every level twofold, so no band's spins are split.", "Coordinates of k are in the reciprocal axes of the conventional cell.", "The remaining notes are on the crystal's structure and ground state.", "Without spin–orbit coupling, the gap in r²SCAN+rVV10 of a halide of Tl or Pb is typically about 10% too narrow.", "With spin–orbit coupling a gap in r²SCAN+rVV10 is usually too narrow, so it needn't be nearer the real one than the gap without."], "caution": "Some of these results are doubtful; see the notes after them.", "structure": {"cell": {"a": 9.972, "b": 14.081, "c": 4.973}, "sites": [["Rb", "2a", 0, 0, 0], ["Tl", "2b", 0.5, 0, 0], ["Tl", "4f", 0.25, 0.25, 0.5], ["I", "4h", 0.2572, 0, 0.5], ["I", "4i", 0, 0.2534, 0]], "relaxed_in": "r²SCAN+rVV10", "starting_structure": "a calculated one from the Alexandria database"}, "values": {"r²SCAN_gap_without_the_coupling_eV": 2.65, "r²SCAN_gap_with_the_coupling_eV": 2.16, "valence_top_at": "Γ", "conduction_bottom_at": "zone-boundary point k = (0, 1, 0.5)", "valence_spin_splitting_meV": 0, "valence_spin_splitting_coefficient_α_eV_Å": 0, "conduction_spin_splitting_meV": 0, "conduction_spin_splitting_coefficient_α_eV_Å": 0}, "ground_state": {"method": "r²SCAN+rVV10", "program": "dft", "energy_above_hull_meV_per_atom": 21, "magnetic_order": "none"}, "notes_on_the_results": {"notes": ["Without the coupling, the conduction edge at the zone-boundary point k = (0, 1, 0.5) has three levels within 1.10 eV. With it, the second pair of levels there lies 715 meV higher than the first, and the third 1.54 eV higher. The closest fit to one threefold level has a split-off energy of 855 meV. That doesn't count as a value, since levels so far apart may be unrelated, and fit by chance.", "Without the coupling, the valence edge isn't a threefold level that lies clear of the other bands, so it gets no split-off energy."]}, "run_times": {"this_property": ["r²SCAN single point, 2 runs (8 atoms): 4 s (32 k-points) and 16 s (120 k-points) on 4 vCPUs.", "r²SCAN single point with band energies, 2 runs (8 atoms, 32 k-points): 9 s (bands at 8 k-points) and 20 s (bands at 45 k-points) on 4 vCPUs (Intel Xeon).", "r²SCAN+SOC single point with band energies (8 atoms, 32 k-points, with a search for the band edges over many further k-points): 20 s on 16 vCPUs (Intel Xeon).", "Together these used 8.6 vCPU-minutes."]}}